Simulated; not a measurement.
{"formula": "K2Cu2GeS4", "space_group": "P2/c", "property": "band gap under pressure", "method": {"name": "r²SCAN, from cells of slightly less and more volume with the shape and atoms relaxed, at 0 K", "program": "dft", "known_error": "In our tests of r²SCAN on nine mostly stiff crystals without moments, the gap's dE/d ln V was on average 1.0 eV from the measured one and its dE/dP 7 meV per GPa, though a soft crystal's error per GPa can be many times that."}, "notes": ["The remaining notes are on the crystal's structure and ground state.", "r²SCAN puts Cu's and Ag's filled d levels too high, so such a compound's gap is typically 0.6 to 1.1 eV too narrow, and can close."], "values": {"gap_slope_with_pressure_meV_per_GPa": 68.4, "gap_slope_with_log_volume_eV": -2.54, "least_direct_gap_slope_with_log_volume_eV": -2.46, "hydrostatic_bulk_modulus_GPa": 37.1}, "structure": {"cell": {"a": 7.082, "b": 5.337, "c": 11.118, "beta": 112.91}, "sites": [["K", "2a", 0, 0, 0], ["K", "2e", 0, 0.4742, 0.25], ["Cu", "4g", 0.5009, 0.2474, 0.028], ["Ge", "2f", 0.5, 0.7472, 0.25], ["S", "4g", 0.2955, 0.0313, 0.821], ["S", "4g", 0.2967, 0.4749, 0.5775]], "relaxed_in": "r²SCAN", "starting_structure": "a calculated one from the Open Quantum Materials Database"}, "ground_state": {"method": "r²SCAN", "program": "dft", "energy_above_hull_meV_per_atom": 8, "band_gap_eV": 1.7, "magnetic_order": "none"}, "notes_on_the_results": {"notes": ["With 2% less and more volume (steps of 0.02 in ln V), and the shape and atoms relaxed, the pressure changes by +0.78 and −0.71 GPa, which is a bulk modulus of 37.1 GPa. Each 1% of volume changes a by 0.39%, b by 0.30% and c by 0.29%, and the angles too.", "The r²SCAN gap changes by +50 meV when squeezed and by −51 meV when stretched, so dE/d ln V is −2.54 eV and dE/dP is 68.4 meV per GPa.", "The least direct gap changes by +49 meV when squeezed and by −50 meV when stretched, so its dE/d ln V is −2.46 eV and its dE/dP is 66.3 meV per GPa."]}, "run_times": {"this_property": ["r²SCAN relaxation in a fixed cell, 7 runs (18 atoms, 120 k-points): from 14 s (1 step) to 33 s (4 steps) on 16 vCPUs (AMD EPYC), summing to 3.0 min.", "r²SCAN single point with band energies, 3 runs (18 atoms, 32 k-points, bands at 36 k-points): 6 to 10 s each on 16 vCPUs (AMD EPYC), summing to 26 s.", "Together these used 54 vCPU-minutes."]}}